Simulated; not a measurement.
{"formula": "TaP", "space_group": "I4_1md", "property": "phonon spectrum", "method": {"name": "harmonic phonons by finite displacements in r²SCAN", "program": "The DFT code for the forces and phonopy 4.13 for the interpolation, with our own scripts for the force constants and sums", "known_error": "In our tests on crystals that r²SCAN makes metals without moments, the entropy at 298 K was typically 2% from the measured one and at worst 13% too low (13 crystals), the highest optical frequency at Γ, without any longitudinal shift, typically 4% and at worst 14% (14), and the zone's boundary wasn't tested."}, "notes": ["The force constants are from frozen waves at 13 distinct wavevectors, on a superlattice that is at least 13 Å across.", "The electrons are smeared by 0.15 eV, which weakens any anomaly that comes from the Fermi surface.", "The sums over the modes are given whether or not the crystal survives to each temperature, and leave out anharmonicity, thermal expansion and the electrons' part.", "The k-points can move a metal's low modes far: in our tests a denser mesh raised one by half in one metal, and made a large imaginary one real in another.", "An instability that the Fermi surface causes between the calculated wavevectors could be missed, as could a weak one to a uniform strain.", "The Debye temperature is that of a Debye spectrum with the same mean frequency, and can lie far from the usual one, which rests on the sound waves.", "The dispersion's lines are in the reciprocal axes of the conventional cell, and run from Γ up to the wave that doubles the primitive cell. A point with * is interpolated, which is least sure for the lowest branches, and can make a real mode imaginary.", "Wavevectors q are in the reciprocal axes of the conventional cell.", "The values leave out spin–orbit coupling."], "caution": "Some of these results are doubtful; see the notes after them.", "values": {"has_imaginary_modes": false, "highest_frequency_cm-1": 432, "optical_frequencies_at_gamma_cm-1": [143, 143, 188, 330, 330, 363, 363, 371, 412], "frequencies_at_zone_boundary_cm-1": {"q = (0, 0, 1)": [76, 76, 121, 121, 137, 137, 333, 333, 369, 369, 388, 388], "q = (1/2, 0, 1/2)": [128, 143, 154, 160, 171, 178, 309, 341, 370, 379, 385, 431], "q = (1/2, 1/2, 0)": [134, 134, 149, 149, 169, 169, 359, 359, 381, 381, 411, 411]}, "dispersion_cm-1": {"(ζ, 0, 0)": {"ζ = 0": [0, 0, 0, 143, 143, 188, 330, 330, 363, 363, 371, 412], "ζ = 1/4*": [88, 102, 129, 148, 160, 171, 321, 345, 363, 373, 388, 415], "ζ = 1/2": [129, 139, 157, 160, 171, 178, 309, 341, 373, 379, 382, 431], "ζ = 3/4*": [108, 109, 123, 146, 158, 169, 324, 347, 366, 373, 388, 406], "ζ = 1": [76, 76, 121, 121, 137, 137, 333, 333, 369, 369, 388, 388]}, "(ζ, ζ, 0)": {"ζ = 0": [0, 0, 0, 143, 143, 188, 330, 330, 363, 363, 371, 412], "ζ = 1/8*": [58, 61, 107, 148, 153, 178, 329, 340, 362, 374, 380, 408], "ζ = 1/4": [102, 112, 156, 158, 165, 167, 334, 353, 360, 382, 404, 405], "ζ = 3/8*": [129, 136, 146, 162, 162, 169, 342, 366, 371, 383, 403, 418], "ζ = 1/2": [134, 134, 149, 149, 169, 169, 359, 359, 381, 381, 411, 411]}, "(0, 0, ζ)": {"ζ = 0": [0, 0, 0, 143, 143, 188, 330, 330, 363, 363, 371, 412], "ζ = 1/4*": [24, 24, 39, 141, 141, 184, 330, 330, 365, 365, 372, 410], "ζ = 1/2": [47, 47, 76, 135, 135, 175, 332, 332, 367, 367, 375, 404], "ζ = 3/4*": [67, 67, 109, 126, 126, 159, 333, 333, 369, 369, 381, 396], "ζ = 1": [76, 76, 121, 121, 137, 137, 333, 333, 369, 369, 388, 388]}}, "density_of_states": {"bin_width_cm-1": 25, "percent_of_modes": [0, 0, 1, 2, 6, 17, 22, 1, 0, 0, 0, 0, 2, 11, 13, 14, 8, 2]}, "mean_frequency_cm-1": 258, "mean_frequency_by_element_cm-1": {"Ta": 156, "P": 359}, "debye_temperature_of_the_mean_frequency_K": 494, "widest_gap_cm-1": 121, "branch_groups": [{"branches": 6, "range_cm-1": [0, 188], "kinetic_energy_percent": {"Ta": 94}}, {"branches": 6, "range_cm-1": [309, 432], "kinetic_energy_percent": {"P": 94}}], "zero_point_energy_meV_per_atom": 47.9, "vibrational_free_energy_meV_per_atom": {"50 K": 48, "100 K": 46, "200 K": 34, "298 K": 13, "600 K": -91, "1000 K": -287}, "vibrational_entropy_J_per_K_mol_atoms": {"50 K": 1.4, "100 K": 6.2, "200 K": 16.4, "298 K": 24.4, "600 K": 40.5, "1000 K": 53.0}, "isochoric_heat_capacity_J_per_K_mol_atoms": {"50 K": 3.8, "100 K": 10.6, "200 K": 18.5, "298 K": 21.6, "600 K": 24.0, "1000 K": 24.6}, "isochoric_specific_heat_at_298_K_J_per_g_K": 0.204, "mean_on_site_force_constant_N_per_m": {"Ta": 296, "P": 242}, "rms_displacement_along_one_axis_at_298_K_Å": {"Ta": 0.049, "P": 0.056}, "rms_displacement_along_one_axis_at_0_K_Å": {"Ta": 0.026, "P": 0.041}, "rms_displacement_by_axis_at_298_K_Å": {"Ta": {"c": 0.049, "perpendicular to c": 0.048}, "P": {"c": 0.057, "perpendicular to c": 0.056}}}, "measured": ["The measured highest Raman-active phonon that isn't an LO mode is 411 cm⁻¹, at room temperature, by Raman scattering, on a single crystal (Gupta et al., arXiv:1709.09368, 2017).", "A measured frequency includes anharmonicity, which a harmonic one leaves out, and a mode that the measurement doesn't see can lie higher.", "Measured: highest zone-centre phonon 410.9 cm⁻¹ (non-centrosymmetric body-centred tetragonal (NbAs type), single crystal, 300 K, polarized micro-Raman).", "Measured: highest zone-centre phonon 411 cm⁻¹ (single crystal, Raman at room temperature)."], "structure": {"cell": {"a": 3.324, "c": 11.391}, "sites": [["Ta", "4a", 0, 0, 0], ["P", "4a", 0, 0, 0.4168]], "relaxed_in": "r²SCAN", "starting_structure": "a calculated one from the Materials Project"}, "ground_state": {"method": "r²SCAN", "program": "dft", "energy_above_hull_meV_per_atom": 0, "magnetic_order": "none"}, "notes_on_the_results": {"notes": ["The zone's boundary is listed only where a wave doubles the cell. The softest mode there has 88% of its kinetic energy on Ta and 12% on P, and moves the atoms mostly perpendicular to c. Ta moves furthest.", "It's calculated as a metal, without LO–TO splitting, so if the real crystal has a gap, the top of each band of modes may be too low.", "The remaining notes are on the crystal's structure and ground state.", "The ground state's bands, in r²SCAN, touch or overlap only slightly, and that functional can close a real gap."]}, "run_times": {"this_property": ["r²SCAN single point, 35 runs: from 17 s (4 atoms, 2,304 k-points) to 9.9 min (16 atoms, 576 k-points) on 4 vCPUs, summing to 91 min.", "r²SCAN single point, 25 runs: from 17 s (8 atoms, 1,152 k-points) to 59 s (16 atoms, 576 k-points) on 16 vCPUs, summing to 15 min.", "r²SCAN single point, 6 runs (16 atoms, 576 k-points): 4 s each on one H100 GPU, summing to 24 s.", "phonopy, phonon spectrum and thermal properties from given force constants (4 atoms): 1 s on 4 vCPUs (Intel Xeon).", "phonopy, phonon density of states from given force constants (4 atoms): 2 s on 4 vCPUs (Intel Xeon).", "phonopy, phonon dispersion from given force constants (4 atoms): 1 s on 4 vCPUs (Intel Xeon).", "Together these used 10 vCPU-hours and 24 s of an H100."]}}